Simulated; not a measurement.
{"formula": "TaMoNi14", "space_group": "P4/mmm", "property": "magnetic ground state among collinear orders", "method": {"name": "r²SCAN", "program": "dft", "known_error": "On metals of V to Ni other than oxides and halides in our tests, it told rightly whether a magnet has a net moment or is an antiferromagnet in 82 of 96, made strong magnets' net moments 14% too large on average, and gave moments to 13 of 22 that have no magnetic order. Its competing phases and elements may have used any of our builds. Put on one zero, their energies agreed within 0.13 meV per atom in nine of ten, but about one magnetic run in fifty ended in another state."}, "notes": ["The moments are spins alone, and a site's is that within a sphere whose radius is about 0.4 of its atom's shortest bond.", "A label such as Ni1 counts that element's sites, in the structure's order.", "The values with spin–orbit coupling rest on a further run, with no atom moved and the spins started along c. All the others leave it out.", "Moments that are too large can reverse the polarisation's sign, as they do in iron.", "In our tests r²SCAN made most magnetic metals' net moments too large, a few by over half. A weak moment can be several times too large, and even a large one may not be real."], "caution": "Some of these results are doubtful; see the notes after them.", "values": {"magnetic_order": "ferromagnetic", "kind_of_order_is_decided_in_this_method": false, "net_moment_μB_per_formula_unit": 4.03, "magnetisation_T": 0.26, "site_moments_μB": {"Ta": -0.06, "Mo": -0.05, "Ni1": 0.75, "Ni2": 0.83, "Ni3": 0.66, "Ni5": 0.22}, "spin_polarisation_at_fermi_level_percent": -78, "with_spin_orbit": {"sizes_of_spin_moments_μB": {"Ni": {"from": 0.0, "to": 0.82}}, "net_spin_moment_μB_per_formula_unit": 4.06}, "without_it_on_the_same_k_points": {"sizes_of_spin_moments_μB": {"Ni": {"from": 0.0, "to": 0.83}}, "net_spin_moment_μB_per_formula_unit": 4.09}, "list_of_orders": [{"order": "parallel spins", "energy_meV_per_magnetic_atom": -4.1}, {"order": "spins opposed in none of the Ni1–Ni3 pairs at 2.52 Å, none of the Ni1–Ni2 pairs at 3.57 Å, 1/4 of the Ni5–Ni5 pairs at 3.58 Å and all of the Ni1–Ni1 pairs at 7.00 Å", "energy_meV_per_magnetic_atom": 2.7}, {"order": "spins opposed in 1/4 of the Ni1–Ni3 pairs at 2.52 Å, half of the Ni1–Ni2 pairs at 3.57 Å, all of the Ni5–Ni5 pairs at 3.58 Å and all of the Ni1–Ni1 pairs at 7.00 Å (0.2 to 1.0 μB on only 2/3 of the Ni)", "energy_meV_per_magnetic_atom": 11.3}]}, "structure": {"cell": {"a": 5.05, "c": 6.998}, "sites": [["Ta", "1a", 0, 0, 0], ["Mo", "1c", 0.5, 0.5, 0], ["Ni", "1b", 0, 0, 0.5], ["Ni", "1d", 0.5, 0.5, 0.5], ["Ni", "2e", 0, 0.5, 0.5], ["Ni", "2f", 0, 0.5, 0], ["Ni", "8r", 0.2518, 0.2518, 0.2562]], "relaxed_in": "r²SCAN", "starting_structure": "a calculated one from the Alexandria database"}, "ground_state": {"method": "r²SCAN", "program": "dft", "energy_above_hull_meV_per_atom": 39}, "notes_on_the_results": {"notes": ["By their coarse meshes of k-points, the list's energies can be several meV off.", "The polarisation is averaged over about 0.1 eV, and is negative since it favours the minority spin.", "The magnetic order is undecided, since the lowest states are too close to rank with confidence. One of them has opposed spins and no net moment, and the values are for another.", "This is the lowest state found from 14 collinear starts. The list's distances and energies, per magnetic atom, are from rougher runs with fewer k-points, on the structure relaxed from parallel spins. With the two compared states relaxed and with the full k-points, the best other state lies 1.2 meV per magnetic atom higher. The list leaves out further states, from +20 up. The atoms that count as magnetic here are 2/7 of the Ni."]}}